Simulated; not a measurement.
{"material": "GaN with Sr on 4.17% of the cation sites and Hf on 4.17% of the cation sites, stress-free", "wanted": "its permittivity, stiffness and piezoelectric constants", "series": ["GaN with 2 X on cation sites and 2 Hf on cation sites, in a cell of 48 formula units, stress-free: the element X changes", "GaN with 2 Sr on cation sites and 2 X on cation sites, in a cell of 48 formula units, stress-free: the element X changes", "GaN with n Sr on cation sites and n Hf on cation sites, in a cell of 48 formula units, stress-free: the number n changes"], "method": "Plane-wave PAW DFT in our DFT code, at 0 K, in a neutral periodic cell of 48 formula units, Ga44Sr2Hf2N48, with a smooth cutoff centred at 570 eV (510 in HSE06). Structures were searched with the learned potential PET-MAD, and relaxed on the forces of r²SCAN+rVV10. The cations are in one fixed quasi-random arrangement. The cell's a and c are relaxed, and it keeps its hexagonal shape. Values in r²SCAN, PBEsol, LDA and HSE06 are each relaxed again in that functional, on its own lattice. Gaps are between the last filled and the first empty level on four k-points that include Γ, after a search for lower electronic states. Optical permittivities and Born charges are by perturbation theory, on k-points that our DFT code refines. The ions' harmonic response, the stiffness and the Berry phases are by finite differences on a shifted 2×2×2 k-mesh, and in HSE06 on those four points.", "definitions": "Permittivities are relative and at fixed strain, stiffnesses are at fixed field, and piezoelectric constants are the proper ones. All are those of one domain, with no part from moving walls, hopping defects or a change of phase. Axis 3 is c, from a cation to the anion that it bonds along c, and the tensors are averaged about it. d33f = e33/C33 and e31f = e31 − e33·C13/C33 are a clamped film's, kt² = e33²/(e33² + ε₀·ε33·C33), and the sound speed is the longitudinal one at open circuit. The effective polar frequency is that at which one vibration with all the Born charges' strength would give the ions' part of the permittivity. The shifts are means along axis 3, for a field or a strain along it, and linearity is tested only there. Coordinations are Hoppe's effective ones.", "known_errors": ["Mean errors of r²SCAN+rVV10 against measurements at room temperature, with marks that were set beforehand: undoped wurtzites' stiffness, 5% on 15 values (mark 10%); undoped wurtzites' piezoelectric constants, 17% on 6 values (mark 20%); undoped wurtzites' static permittivity, 8% on 5 values (mark 15%); d33 in wurtzite alloys other than AlScN, 57% on 4 values (mark 30%), which misses; their gain in d33, 37% on 6 changes with doping (mark 50%); wurtzites' optical permittivity, 12% on 11 values (mark 10%) and 37% on 5 changes with doping (mark 50%), which misses.", "For GaN alone, the sizes were off by these amounts: static permittivity +0 to +1% (2 values); stiffness −2 to +5% (5 values); optical permittivity +1% (1 value).", "Most alloys' measured values are films' or resonators', and laboratories differ by up to about half, so that error may not all be the method's. Strained films, GaN's piezoelectric constants and hosts other than AlN, GaN and ZnO weren't checked against measurements.", "Against denser k-meshes, in three alloys, the semilocal permittivities, stiffnesses and e33 moved by 0.2% at most, and the shears' e by under 2%.", "In 8 polar cells VASP, along our DFT code's patterns of shifts, differed on average by 12.6% in the ions' part of ε33, 1.2% in e33 and 0.3% in C33.", "In 12 nitride alloys, the standard deviation between two or three quasi-random arrangements was 0 to 8% in e33, 1 to 12% in d33f and 0 to 5% in ε33."], "phases": {"wurtzite": {"static_permittivity_33": {"r²SCAN+rVV10": 11.52, "r²SCAN": 11.6, "PBEsol": 12.22, "LDA": 11.74, "HSE06": 11.23}, "static_permittivity_11": {"r²SCAN+rVV10": 10.06, "r²SCAN": 10.12, "PBEsol": 10.66, "LDA": 10.28, "HSE06": 9.73}, "optical_permittivity_33": {"r²SCAN+rVV10": 5.75, "r²SCAN": 5.74, "PBEsol": 6.29, "LDA": 6.09, "HSE06": 5.39}, "optical_permittivity_11": {"r²SCAN+rVV10": 5.57, "r²SCAN": 5.56, "PBEsol": 6.07, "LDA": 5.89, "HSE06": 5.23}, "e33_C_per_m2": {"r²SCAN+rVV10": 0.96, "r²SCAN": 0.9, "PBEsol": 0.93, "LDA": 1.0, "HSE06": 0.95}, "e31_C_per_m2": {"r²SCAN+rVV10": -0.44, "r²SCAN": -0.41, "PBEsol": -0.43, "LDA": -0.47, "HSE06": -0.42}, "e15_C_per_m2": {"r²SCAN+rVV10": -0.32, "r²SCAN": -0.29, "PBEsol": -0.3, "LDA": -0.33, "HSE06": -0.3}, "d33_pm_per_V": {"r²SCAN+rVV10": 4.0, "r²SCAN": 3.7, "PBEsol": 4.1, "LDA": 4.2, "HSE06": 3.9}, "d31_pm_per_V": {"r²SCAN+rVV10": -1.9, "r²SCAN": -1.8, "PBEsol": -2.0, "LDA": -2.0, "HSE06": -1.8}, "d15_pm_per_V": {"r²SCAN+rVV10": -3.8, "r²SCAN": -3.4, "PBEsol": -3.8, "LDA": -3.9, "HSE06": -3.4}, "d33f_pm_per_V": {"r²SCAN+rVV10": 2.85, "r²SCAN": 2.67, "PBEsol": 2.91, "LDA": 2.92, "HSE06": 2.8}, "e31f_C_per_m2": {"r²SCAN+rVV10": -0.74, "r²SCAN": -0.68, "PBEsol": -0.72, "LDA": -0.79, "HSE06": -0.71}, "thickness_coupling_kt2_percent": {"r²SCAN+rVV10": 2.6, "r²SCAN": 2.3, "PBEsol": 2.4, "LDA": 2.7, "HSE06": 2.6}, "C33_GPa": {"r²SCAN+rVV10": 339, "r²SCAN": 335, "PBEsol": 320, "LDA": 342, "HSE06": 338}, "C11_GPa": {"r²SCAN+rVV10": 322, "r²SCAN": 320, "PBEsol": 304, "LDA": 324, "HSE06": 326}, "C12_GPa": {"r²SCAN+rVV10": 135, "r²SCAN": 130, "PBEsol": 127, "LDA": 137, "HSE06": 131}, "C13_GPa": {"r²SCAN+rVV10": 106, "r²SCAN": 102, "PBEsol": 100, "LDA": 109, "HSE06": 104}, "C44_GPa": {"r²SCAN+rVV10": 85, "r²SCAN": 86, "PBEsol": 80, "LDA": 84, "HSE06": 89}, "sound_speed_along_c_km_per_s": {"r²SCAN+rVV10": 7.44, "r²SCAN": 7.41, "PBEsol": 7.24, "LDA": 7.39, "HSE06": 7.45}, "gap_eV": {"r²SCAN+rVV10": 1.97, "r²SCAN": 1.97, "PBEsol": 1.51, "LDA": 1.72, "HSE06": 2.87}, "lattice_constants_A": {"r²SCAN+rVV10": [3.227, 5.217], "r²SCAN": [3.234, 5.228], "PBEsol": [3.231, 5.226], "LDA": [3.201, 5.179], "HSE06": [3.235, 5.221]}, "what_explains_them_in_r²SCAN+rVV10": {"c_over_a": 1.617, "mean_u": 0.3786, "least_and_most_buckling_of_a_column_A": [0.41, 0.71], "volume_per_cation_site_A3": 23.52, "density_g_per_cm3": 6.284, "by_element": {"Ga": {"coordination": 4.0, "bond_A": 1.951, "bader_charge_e": 1.66, "born_charge_11_33_e": [2.66, 2.79], "shift_against_N_pm_per_MV_per_cm": 0.26, "shift_against_N_pm_per_percent_of_strain": 0.77}, "Sr": {"coordination": 4.0, "bond_A": 2.367, "bader_charge_e": 1.44, "born_charge_11_33_e": [2.3, 2.41], "shift_against_N_pm_per_MV_per_cm": 0.21, "shift_against_N_pm_per_percent_of_strain": 3.02}, "Hf": {"coordination": 4.0, "bond_A": 2.042, "bader_charge_e": 2.35, "born_charge_11_33_e": [3.49, 4.08], "shift_against_N_pm_per_MV_per_cm": 0.36, "shift_against_N_pm_per_percent_of_strain": 2.5}, "N": {"coordination": 3.9, "bond_A": 1.956, "bader_charge_e": -1.68, "born_charge_11_33_e": [-2.68, -2.83]}}, "largest_shear_stress_that_the_held_shape_leaves_GPa": 0.5, "effective_polar_frequency_11_33_per_cm": [535, 499], "ions'_part_of_the_permittivity_33": {"linear": 5.76, "between fields of ±1 MV/cm": 5.77}, "with_the_ions_clamped": {"e33_C_per_m2": -0.87, "C33_GPa": 426}, "ions'_part_of_e33_C_per_m2": {"linear": 1.83, "between strains of ±0.5%": 1.83}}}}, "changes": {"from": "GaN, stress-free", "the wurtzite phase's static permittivity along c": {"r²SCAN+rVV10": 0.98, "r²SCAN": 0.97, "PBEsol": 1.03, "LDA": 1.04, "HSE06": 0.95, "methods_agree_on_the_sign": "yes"}, "the wurtzite phase's e33, in C/m²": {"r²SCAN+rVV10": 0.17, "r²SCAN": 0.17, "PBEsol": 0.18, "LDA": 0.19, "HSE06": 0.18, "methods_agree_on_the_sign": "yes"}, "the wurtzite phase's d33 with its plane clamped, in pm/V": {"r²SCAN+rVV10": 0.89, "r²SCAN": 0.85, "PBEsol": 0.95, "LDA": 0.94, "HSE06": 0.88, "methods_agree_on_the_sign": "yes"}, "the wurtzite phase's thickness coupling kt², in %": {"r²SCAN+rVV10": 1.0, "r²SCAN": 0.9, "PBEsol": 0.9, "LDA": 1.0, "HSE06": 1.0, "methods_agree_on_the_sign": "yes"}, "the wurtzite phase's C33, in GPa": {"r²SCAN+rVV10": -65, "r²SCAN": -64, "PBEsol": -62, "LDA": -67, "HSE06": -63, "methods_agree_on_the_sign": "yes"}}, "r²SCAN+rVV10_structure_of_the_wurtzite_phase": {"cell_A": [[9.68, 0.0, 0.0], [0.0, 11.177, 0.0], [0.0, 0.0, 10.434]], "fractional_positions": {"Ga": "0.9988 0.0020 0.0009; 0.1652 0.2511 0.9973; 0.0008 0.1670 0.2500; 0.1582 0.4140 0.2471; 0.9986 0.9988 0.5000; 0.1613 0.2543 0.4998; 0.9995 0.1672 0.7490; 0.1618 0.4180 0.7498; 0.9989 0.5000 0.9986; 0.1645 0.7486 0.9997; 0.0032 0.6658 0.2520; 0.1615 0.9159 0.2476; 0.9907 0.4999 0.5039; 0.1581 0.7526 0.5016; 0.9993 0.6648 0.7494; 0.1614 0.9153 0.7587; 0.3324 0.9999 0.9990; 0.5021 0.2481 0.0072; 0.3303 0.1736 0.2455; 0.5042 0.4109 0.2468; 0.5047 0.2479 0.4942; 0.3320 0.1587 0.7556; 0.3318 0.5009 0.0111; 0.4974 0.7494 0.9945; 0.3280 0.6735 0.2486; 0.5026 0.9197 0.2455; 0.5056 0.7518 0.5042; 0.3266 0.6707 0.7481; 0.5007 0.9152 0.7571; 0.6690 0.0003 0.9993; 0.8330 0.2485 0.9985; 0.6704 0.1636 0.2504; 0.8382 0.4114 0.2515; 0.6728 0.9961 0.4997; 0.8334 0.2469 0.5006; 0.6661 0.1573 0.7462; 0.8361 0.4158 0.7510; 0.6695 0.4986 0.0038; 0.8372 0.7528 0.9963; 0.8375 0.9221 0.2521; 0.6790 0.4996 0.5030; 0.8372 0.7534 0.5036; 0.6731 0.6691 0.7503; 0.8370 0.9175 0.7503", "Sr": "0.3386 0.0090 0.4988; 0.4967 0.4100 0.7519", "Hf": "0.3272 0.5008 0.4810; 0.6676 0.6713 0.2490", "N": "0.9993 0.0036 0.1870; 0.1620 0.2519 0.1832; 0.0002 0.1653 0.4389; 0.1459 0.4172 0.4334; 0.0010 0.0020 0.6893; 0.1677 0.2504 0.6899; 0.9998 0.1672 0.9368; 0.1681 0.4188 0.9395; 0.9974 0.5013 0.1863; 0.1639 0.7488 0.1862; 0.9959 0.6627 0.4399; 0.1407 0.9047 0.4279; 0.9987 0.4986 0.6909; 0.1611 0.7531 0.6900; 0.9993 0.6655 0.9377; 0.1624 0.9150 0.9473; 0.3318 0.0021 0.1931; 0.5049 0.2453 0.1925; 0.3298 0.2095 0.4221; 0.5158 0.4181 0.4414; 0.3292 0.9917 0.7248; 0.4974 0.2118 0.6726; 0.3340 0.1696 0.9444; 0.4993 0.4179 0.9786; 0.3306 0.5011 0.2054; 0.4913 0.7519 0.1821; 0.3329 0.6800 0.4363; 0.5324 0.9008 0.4244; 0.3029 0.5155 0.6698; 0.5003 0.7479 0.6922; 0.3314 0.6647 0.9382; 0.5029 0.9159 0.9452; 0.6708 0.9997 0.1856; 0.8345 0.2484 0.1872; 0.6706 0.1622 0.4366; 0.8350 0.4113 0.4374; 0.6693 0.9915 0.6889; 0.8311 0.2486 0.6889; 0.6662 0.1664 0.9365; 0.8332 0.4152 0.9399; 0.6729 0.4967 0.1940; 0.8425 0.7557 0.1865; 0.6718 0.6651 0.4437; 0.8363 0.9165 0.4389; 0.6940 0.5130 0.6830; 0.8378 0.7536 0.6906; 0.6686 0.6667 0.9430; 0.8348 0.9179 0.9381"}}, "run_times": ["one phase's search with PET-MAD, and its r²SCAN+rVV10 relaxations in our DFT code, 2 runs (96 atoms): 150 to 190 s each on 8 vCPUs (AMD EPYC, Intel Xeon).", "r²SCAN+rVV10 relaxations and responses to fields and strains, for 1 phase, in our DFT code (96 atoms): 5,068 s on 16 vCPUs (AMD EPYC).", "the phases relaxed again in r²SCAN, in our DFT code, with steps from PET-MAD (96 atoms): 54 s on 8 vCPUs (AMD EPYC).", "r²SCAN relaxations and responses to fields and strains, for 1 phase, in our DFT code (96 atoms): 2,623 s on 16 vCPUs (AMD EPYC).", "the phases relaxed again in PBEsol, in our DFT code, with steps from PET-MAD (96 atoms): 49 s on 8 vCPUs (AMD EPYC).", "PBEsol relaxations and responses to fields and strains, for 1 phase, in our DFT code (96 atoms): 4,683 s on 16 vCPUs (Intel Xeon 6975P-C).", "the phases relaxed again in LDA, in our DFT code, with steps from PET-MAD (96 atoms): 44 s on 8 vCPUs (Intel Xeon).", "LDA relaxations and responses to fields and strains, for 1 phase, in our DFT code (96 atoms): 3,186 s on 16 vCPUs (Intel Xeon).", "HSE06 relaxations and responses to fields and strains, for 1 phase, in our DFT code (96 atoms): 9,077 s on 16 vCPUs (AMD EPYC)."]}